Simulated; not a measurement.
{"material": "amorphous Mg₀.₆Ta₀.₄O₁.₆ on GaN", "family": "amorphous insulators on GaN and silicon carbide", "design": {"channel": "GaN", "host": "Mg", "guest": "Ta", "share": 0.4, "nitrogen": 0}, "what": "one periodic stack of amorphous Mg₀.₆Ta₀.₄O₁.₆ and GaN(0001), with two interfaces", "formula": "Ga120Mg27Ta18H18N120O81", "method": "Quenched from the melt with the learned potential PET-MAD, and partly relaxed in r²SCAN with the channel's inner planes held. The barriers use this stack's line-up, HSE06 edges for the channel, and dielectric-dependent PBE0 edges for the vibrating glass. The channel is two mirrored halves, whose backs are capped with hydrogen and face each other across a gap.", "check_against_measurements": {"summary": "Barriers for holes were compared with 18 photoemission values from three groups, mostly of simple oxides on GaN. A change of insulator within one group's values was 0.63 eV off, against 1.03 eV for predicting no change, but among the metal oxides alone it was hardly better than predicting no change. Barriers for electrons failed the same check (1.6 eV off, no better than no change), and oxynitrides, the interface's own dipole and the other properties are unchecked.", "properties": {"barrier for holes": {"bar": "missed, with an error in a change of 0.63 eV, where 0.5 was allowed and predicting no change gives 1.03", "least_change_taken_as_resolved": "0.65 eV"}}, "failed": {"barrier for electrons": "an error in a change of 1.63 eV, against a bar of 0.50 and 1.60 for predicting no change"}}, "known_limit": "Against 12 measured cases on GaN and SiC, ten of this method's conduction edges were within about 0.8 eV, as often high as low. MgO's was about 3 eV too low, and that of an oxide of Al and Ti 1.5 eV too high. So a change in the barrier for electrons between insulators was no better than predicting none.", "caveats": ["By our own rule, a cell is partly crystallised if its cations' strongest Bragg peak is over half a perfect crystal's. Glassy ones have 0.15 to 0.4 of it, and some lie between.", "The hybrid's gaps of these glasses can miss those of real films by about 2 eV either way. Silica's is 9.9 eV against a measured 8.9 (Afanas'ev and Stesmans, 2000), and MgO's barriers on GaN are 2.3 eV for holes and 0.1 for electrons, against a measured 1.2 and 2.8 (Supardan and colleagues, 2019)."], "why_null": "On GaN, this method put the conduction edge about 3 eV too low for MgO, and 1.5 eV too high for an oxide of Al and Ti, so it gives no barrier for electrons for insulators like those.", "against_photoemission": "This very pair wasn't compared. In the check's MgO on GaN, the insulator's conduction edge over the channel's valence edge is 2.91 eV below one group's measured value, and the barrier for holes is 1.12 eV above one group's measured value. This design may miss by another amount.", "quench_ps": 14.1, "partly_crystallised": false, "strongest_bragg_peak_of_the_cations": 0.263, "barriers_ev": {"electrons": null, "holes": 1.772}, "r2scan_gap_at_one_k_point_ev": 1.804, "largest_force_left_ev_angstrom": 0.073, "structure_from_learned_potential": {"lattice_angstrom": [[9.567, 5.524, 0.0], [-9.567, 5.524, 0.0], [0.0, 0.0, 46.099]], "sites_fractional": [["Ga", 0.0001, 0.4978, 0.6077], ["Ga", 0.1677, 0.8337, 0.6101], ["Ga", 0.0003, 0.9993, 0.6108], ["Ga", 0.1676, 0.3338, 0.6089], ["Ga", 0.3318, 0.6662, 0.6093], ["Ga", 0.3367, 0.1681, 0.6084], ["Ga", 0.5033, 0.5036, 0.6106], ["Ga", 0.6674, 0.8325, 0.6103], ["Ga", 0.4986, 0.0011, 0.6078], ["Ga", 0.6683, 0.3313, 0.6065], ["Ga", 0.8331, 0.6675, 0.6091], ["Ga", 0.8342, 0.1635, 0.6075], ["N", 0.1664, 0.6658, 0.5951], ["N", 0.3326, 0.0005, 0.5945], ["N", 0.1685, 0.167, 0.5956], ["N", 0.3354, 0.5014, 0.5957], ["N", 0.4976, 0.8325, 0.5954], ["N", 0.5028, 0.3371, 0.5947], ["N", 0.6662, 0.6671, 0.5949], ["N", 0.834, 0.9975, 0.5949], ["N", 0.6674, 0.1643, 0.5939], ["N", 0.8349, 0.5, 0.5945], ["N", 0.0014, 0.834, 0.5953], ["N", 0.0006, 0.3306, 0.5941], ["Ga", 0.167, 0.6671, 0.5526], ["Ga", 0.3328, 0.9998, 0.5524], ["Ga", 0.1664, 0.1662, 0.553], ["Ga", 0.3341, 0.5004, 0.5529], ["Ga", 0.4999, 0.833, 0.5529], ["Ga", 0.5001, 0.3344, 0.5524], ["Ga", 0.6664, 0.6667, 0.5528], ["Ga", 0.8335, 0.9989, 0.5528], ["Ga", 0.6668, 0.166, 0.5518], ["Ga", 0.8339, 0.5007, 0.5522], ["Ga", 0.0003, 0.8337, 0.5531], ["Ga", 0.0003, 0.3328, 0.5521], ["N", 0.0, 0.5, 0.5384], ["N", 0.1667, 0.8333, 0.5384], ["N", 0.0, 0.0, 0.5384], ["N", 0.1667, 0.3333, 0.5384], ["N", 0.3333, 0.6667, 0.5384], ["N", 0.3333, 0.1667, 0.5384], ["N", 0.5, 0.5, 0.5384], ["N", 0.6667, 0.8333, 0.5384], ["N", 0.5, 0.0, 0.5384], ["N", 0.6667, 0.3333, 0.5384], ["N", 0.8333, 0.6667, 0.5384], ["N", 0.8333, 0.1667, 0.5384], ["Ga", 0.0, 0.5, 0.496], ["Ga", 0.1667, 0.8333, 0.496], ["Ga", 0.0, 0.0, 0.496], ["Ga", 0.1667, 0.3333, 0.496], ["Ga", 0.3333, 0.6667, 0.496], ["Ga", 0.3333, 0.1667, 0.496], ["Ga", 0.5, 0.5, 0.496], ["Ga", 0.6667, 0.8333, 0.496], ["Ga", 0.5, 0.0, 0.496], ["Ga", 0.6667, 0.3333, 0.496], ["Ga", 0.8333, 0.6667, 0.496], ["Ga", 0.8333, 0.1667, 0.496], ["N", 0.1667, 0.6667, 0.4821], ["N", 0.3333, 1.0, 0.4821], ["N", 0.1667, 0.1667, 0.4821], ["N", 0.3333, 0.5, 0.4821], ["N", 0.5, 0.8333, 0.4821], ["N", 0.5, 0.3333, 0.4821], ["N", 0.6667, 0.6667, 0.4821], ["N", 0.8333, 1.0, 0.4821], ["N", 0.6667, 0.1667, 0.4821], ["N", 0.8333, 0.5, 0.4821], ["N", 0.0, 0.8333, 0.4821], ["N", 1.0, 0.3333, 0.4821], ["Ga", 0.1667, 0.6667, 0.4396], ["Ga", 0.3333, 1.0, 0.4396], ["Ga", 0.1667, 0.1667, 0.4396], ["Ga", 0.3333, 0.5, 0.4396], ["Ga", 0.5, 0.8333, 0.4396], ["Ga", 0.5, 0.3333, 0.4396], ["Ga", 0.6667, 0.6667, 0.4396], ["Ga", 0.8333, 1.0, 0.4396], ["Ga", 0.6667, 0.1667, 0.4396], ["Ga", 0.8333, 0.5, 0.4396], ["Ga", 0.0, 0.8333, 0.4396], ["Ga", 1.0, 0.3333, 0.4396], ["N", 0.0, 0.5, 0.4257], ["N", 0.1667, 0.8333, 0.4257], ["N", 0.0, 0.0, 0.4257], ["N", 0.1667, 0.3333, 0.4257], ["N", 0.3333, 0.6667, 0.4257], ["N", 0.3333, 0.1667, 0.4257], ["N", 0.5, 0.5, 0.4257], ["N", 0.6667, 0.8333, 0.4257], ["N", 0.5, 0.0, 0.4257], ["N", 0.6667, 0.3333, 0.4257], ["N", 0.8333, 0.6667, 0.4257], ["N", 0.8333, 0.1667, 0.4257], ["Ga", 0.0, 0.5, 0.3833], ["Ga", 0.1667, 0.8333, 0.3833], ["Ga", 0.0, 0.0, 0.3833], ["Ga", 0.1667, 0.3333, 0.3833], ["Ga", 0.3333, 0.6667, 0.3833], ["Ga", 0.3333, 0.1667, 0.3833], ["Ga", 0.5, 0.5, 0.3833], ["Ga", 0.6667, 0.8333, 0.3833], ["Ga", 0.5, 0.0, 0.3833], ["Ga", 0.6667, 0.3333, 0.3833], ["Ga", 0.8333, 0.6667, 0.3833], ["Ga", 0.8333, 0.1667, 0.3833], ["N", 0.1667, 0.6667, 0.3694], ["N", 0.3333, 1.0, 0.3694], ["N", 0.1667, 0.1667, 0.3694], ["N", 0.3333, 0.5, 0.3694], ["N", 0.5, 0.8333, 0.3694], ["N", 0.5, 0.3333, 0.3694], ["N", 0.6667, 0.6667, 0.3694], ["N", 0.8333, 1.0, 0.3694], ["N", 0.6667, 0.1667, 0.3694], ["N", 0.8333, 0.5, 0.3694], ["N", 0.0, 0.8333, 0.3694], ["N", 1.0, 0.3333, 0.3694], ["H", 0.3333, 1.0, 0.3473], ["H", 0.1667, 0.1667, 0.3473], ["H", 0.3333, 0.5, 0.3473], ["H", 0.5, 0.8333, 0.3473], ["H", 0.6667, 0.6667, 0.3473], ["H", 0.6667, 0.1667, 0.3473], ["H", 0.8333, 0.5, 0.3473], ["H", 0.0, 0.8333, 0.3473], ["H", 1.0, 0.3333, 0.3473], ["Ga", 0.0018, 0.4999, 0.0028], ["Ga", 0.1695, 0.8363, 0.0033], ["Ga", 0.0011, 0.9999, 0.9984], ["Ga", 0.1691, 0.3327, 0.0019], ["Ga", 0.3352, 0.6655, 0.0009], ["Ga", 0.3362, 0.1677, 0.0016], ["Ga", 0.5042, 0.5007, 0.0007], ["Ga", 0.6718, 0.8319, 0.9981], ["Ga", 0.4977, 0.9971, 0.998], ["Ga", 0.6651, 0.3308, 0.0009], ["Ga", 0.8374, 0.6664, 0.9987], ["Ga", 0.8384, 0.1698, 0.0014], ["N", 0.1698, 0.6671, 0.0149], ["N", 0.3381, 0.0028, 0.015], ["N", 0.1662, 0.1641, 0.0141], ["N", 0.3375, 0.5008, 0.0142], ["N", 0.5051, 0.833, 0.0126], ["N", 0.5018, 0.3352, 0.015], ["N", 0.6713, 0.6673, 0.0133], ["N", 0.8341, 0.9988, 0.0132], ["N", 0.666, 0.1631, 0.0129], ["N", 0.8328, 0.4994, 0.0141], ["N", 0.9992, 0.8333, 0.0139], ["N", 0.0037, 0.3344, 0.0159], ["Ga", 0.1674, 0.6665, 0.057], ["Ga", 0.3349, 0.001, 0.0569], ["Ga", 0.1661, 0.1656, 0.0564], ["Ga", 0.3342, 0.5003, 0.0566], ["Ga", 0.5016, 0.834, 0.0556], ["Ga", 0.5003, 0.3339, 0.0568], ["Ga", 0.6677, 0.6672, 0.0559], ["Ga", 0.8335, 0.9993, 0.0558], ["Ga", 0.6661, 0.1657, 0.0559], ["Ga", 0.8328, 0.5004, 0.0564], ["Ga", 0.9991, 0.8334, 0.0563], ["Ga", 0.0004, 0.3332, 0.0573], ["N", 0.0, 0.5, 0.0702], ["N", 0.1667, 0.8333, 0.0702], ["N", 0.0, 0.0, 0.0702], ["N", 0.1667, 0.3333, 0.0702], ["N", 0.3333, 0.6667, 0.0702], ["N", 0.3333, 0.1667, 0.0702], ["N", 0.5, 0.5, 0.0702], ["N", 0.6667, 0.8333, 0.0702], ["N", 0.5, 0.0, 0.0702], ["N", 0.6667, 0.3333, 0.0702], ["N", 0.8333, 0.6667, 0.0702], ["N", 0.8333, 0.1667, 0.0702], ["Ga", 0.0, 0.5, 0.1127], ["Ga", 0.1667, 0.8333, 0.1127], ["Ga", 0.0, 0.0, 0.1127], ["Ga", 0.1667, 0.3333, 0.1127], ["Ga", 0.3333, 0.6667, 0.1127], ["Ga", 0.3333, 0.1667, 0.1127], ["Ga", 0.5, 0.5, 0.1127], ["Ga", 0.6667, 0.8333, 0.1127], ["Ga", 0.5, 0.0, 0.1127], ["Ga", 0.6667, 0.3333, 0.1127], ["Ga", 0.8333, 0.6667, 0.1127], ["Ga", 0.8333, 0.1667, 0.1127], ["N", 0.1667, 0.6667, 0.1266], ["N", 0.3333, 1.0, 0.1266], ["N", 0.1667, 0.1667, 0.1266], ["N", 0.3333, 0.5, 0.1266], ["N", 0.5, 0.8333, 0.1266], ["N", 0.5, 0.3333, 0.1266], ["N", 0.6667, 0.6667, 0.1266], ["N", 0.8333, 1.0, 0.1266], ["N", 0.6667, 0.1667, 0.1266], ["N", 0.8333, 0.5, 0.1266], ["N", 0.0, 0.8333, 0.1266], ["N", 1.0, 0.3333, 0.1266], ["Ga", 0.1667, 0.6667, 0.169], ["Ga", 0.3333, 1.0, 0.169], ["Ga", 0.1667, 0.1667, 0.169], ["Ga", 0.3333, 0.5, 0.169], ["Ga", 0.5, 0.8333, 0.169], ["Ga", 0.5, 0.3333, 0.169], ["Ga", 0.6667, 0.6667, 0.169], ["Ga", 0.8333, 1.0, 0.169], ["Ga", 0.6667, 0.1667, 0.169], ["Ga", 0.8333, 0.5, 0.169], ["Ga", 0.0, 0.8333, 0.169], ["Ga", 1.0, 0.3333, 0.169], ["N", 0.0, 0.5, 0.1829], ["N", 0.1667, 0.8333, 0.1829], ["N", 0.0, 0.0, 0.1829], ["N", 0.1667, 0.3333, 0.1829], ["N", 0.3333, 0.6667, 0.1829], ["N", 0.3333, 0.1667, 0.1829], ["N", 0.5, 0.5, 0.1829], ["N", 0.6667, 0.8333, 0.1829], ["N", 0.5, 0.0, 0.1829], ["N", 0.6667, 0.3333, 0.1829], ["N", 0.8333, 0.6667, 0.1829], ["N", 0.8333, 0.1667, 0.1829], ["Ga", 0.0, 0.5, 0.2254], ["Ga", 0.1667, 0.8333, 0.2254], ["Ga", 0.0, 0.0, 0.2254], ["Ga", 0.1667, 0.3333, 0.2254], ["Ga", 0.3333, 0.6667, 0.2254], ["Ga", 0.3333, 0.1667, 0.2254], ["Ga", 0.5, 0.5, 0.2254], ["Ga", 0.6667, 0.8333, 0.2254], ["Ga", 0.5, 0.0, 0.2254], ["Ga", 0.6667, 0.3333, 0.2254], ["Ga", 0.8333, 0.6667, 0.2254], ["Ga", 0.8333, 0.1667, 0.2254], ["N", 0.1667, 0.6667, 0.2392], ["N", 0.3333, 1.0, 0.2392], ["N", 0.1667, 0.1667, 0.2392], ["N", 0.3333, 0.5, 0.2392], ["N", 0.5, 0.8333, 0.2392], ["N", 0.5, 0.3333, 0.2392], ["N", 0.6667, 0.6667, 0.2392], ["N", 0.8333, 1.0, 0.2392], ["N", 0.6667, 0.1667, 0.2392], ["N", 0.8333, 0.5, 0.2392], ["N", 0.0, 0.8333, 0.2392], ["N", 1.0, 0.3333, 0.2392], ["H", 0.3333, 1.0, 0.2614], ["H", 0.1667, 0.1667, 0.2614], ["H", 0.3333, 0.5, 0.2614], ["H", 0.5, 0.8333, 0.2614], ["H", 0.6667, 0.6667, 0.2614], ["H", 0.6667, 0.1667, 0.2614], ["H", 0.8333, 0.5, 0.2614], ["H", 0.0, 0.8333, 0.2614], ["H", 1.0, 0.3333, 0.2614], ["Ta", 0.945, 0.5866, 0.7247], ["O", 0.7792, 0.5939, 0.733], ["Ta", 0.8653, 0.2036, 0.8804], ["O", 0.4529, 0.27, 0.8451], ["O", 0.3637, 0.0229, 0.6959], ["O", 0.8109, 0.1462, 0.7782], ["Ta", 0.5631, 0.8303, 0.7312], ["Ta", 0.8438, 0.7171, 0.8613], ["O", 0.9346, 0.8823, 0.763], ["O", 0.0, 0.9015, 0.8588], ["O", 0.4932, 0.1843, 0.9088], ["O", 0.3941, 0.7156, 0.7518], ["O", 0.9904, 0.6547, 0.8647], ["O", 0.0033, 0.9985, 0.9581], ["O", 0.7025, 0.8215, 0.9571], ["Mg", 0.3211, 0.1262, 0.8824], ["O", 0.4933, 0.8254, 0.8526], ["O", 0.0308, 0.3641, 0.8682], ["Ta", 0.841, 0.3164, 0.673], ["O", 0.4579, 0.5068, 0.8096], ["O", 0.3396, 0.325, 0.9161], ["Mg", 0.9981, 0.8227, 0.6633], ["O", 0.996, 0.3193, 0.692], ["O", 0.3124, 0.6551, 0.6515], ["O", 0.8236, 0.7472, 0.9025], ["O", 0.2439, 0.9698, 0.7525], ["O", 0.007, 0.8206, 0.7063], ["Mg", 0.3424, 0.3378, 0.6707], ["Ta", 0.3433, 0.3601, 0.8322], ["Ta", 0.0939, 0.873, 0.7765], ["O", 0.0328, 0.6931, 0.7608], ["Mg", 0.8256, 0.7897, 0.7227], ["O", 0.4164, 0.4363, 0.7495], ["O", 0.3761, 0.1942, 0.6482], ["Ta", 0.0488, 0.0744, 0.8342], ["Mg", 0.6853, 0.4946, 0.6653], ["O", 0.877, 0.1881, 0.9623], ["O", 0.0031, 0.9978, 0.6505], ["Mg", 0.1881, 0.0074, 0.7104], ["O", 0.6472, 0.3308, 0.9612], ["O", 0.1218, 0.7108, 0.9155], ["O", 0.6711, 0.1709, 0.6907], ["Mg", 0.3486, 0.5096, 0.937], ["Ta", 0.0399, 0.6409, 0.8233], ["O", 0.3146, 0.9646, 0.86], ["O", 0.4952, 0.014, 0.6483], ["O", 0.1973, 0.1871, 0.8634], ["O", 0.7174, 0.2233, 0.8607], ["O", 0.6475, 0.8343, 0.6491], ["O", 0.8363, 0.4727, 0.6899], ["O", 0.0715, 0.1962, 0.7524], ["Mg", 0.1861, 0.338, 0.8869], ["O", 0.4606, 0.9523, 0.8035], ["O", 0.1705, 0.8317, 0.6495], ["O", 0.1755, 0.3405, 0.6493], ["O", 0.531, 0.6506, 0.9092], ["Ta", 0.6472, 0.3258, 0.8412], ["O", 0.5159, 0.5156, 0.9596], ["Mg", 0.8426, 0.3364, 0.7801], ["O", 1.0, 0.4612, 0.6474], ["Ta", 0.2919, 0.7944, 0.9395], ["Ta", 0.3602, 0.8546, 0.8369], ["O", 0.4635, 0.9658, 0.9588], ["O", 0.7378, 0.0705, 0.9093], ["Ta", 0.1674, 0.5042, 0.6756], ["O", 0.6586, 0.4839, 0.9189], ["O", 0.1358, 0.9986, 0.8092], ["Mg", 0.8483, 0.0261, 0.938], ["O", 0.1971, 0.7924, 0.8028], ["Ta", 0.9039, 0.0571, 0.7627], ["O", 0.2035, 0.6667, 0.8474], ["O", 0.1774, 0.8438, 0.9639], ["O", 0.1979, 0.1853, 0.6989], ["O", 0.6781, 0.3225, 0.6471], ["O", 0.8965, 0.999, 0.8054], ["O", 0.9106, 0.7118, 0.8154], ["O", 0.123, 0.6117, 0.7009], ["O", 0.9078, 0.4302, 0.744], ["O", 0.3501, 0.1971, 0.9623], ["O", 0.562, 0.984, 0.7485], ["Mg", 0.6324, 0.9785, 0.788], ["O", 0.1758, 0.3483, 0.962], ["Mg", 0.5748, 0.4921, 0.7256], ["Ta", 0.4988, 0.173, 0.6749], ["O", 0.7299, 0.5042, 0.8559], ["Mg", 0.0859, 0.55, 0.8863], ["Mg", 0.5559, 0.0453, 0.9194], ["O", 0.1654, 0.2589, 0.8146], ["Mg", 0.1438, 0.848, 0.8838], ["O", 0.3291, 0.6642, 0.9599], ["Mg", 0.0446, 0.1654, 0.672], ["Mg", 0.2425, 0.3265, 0.7297], ["Mg", 0.775, 0.7863, 0.8012], ["Mg", 0.5132, 0.6714, 0.8654], ["O", 0.2969, 0.4774, 0.6967], ["O", 0.9039, 0.0874, 0.8579], ["O", 0.3993, 0.8659, 0.9075], ["O", 0.9688, 0.4674, 0.8102], ["Mg", 0.3679, 0.885, 0.7636], ["O", 0.613, 0.6909, 0.7129], ["O", 0.1811, 0.481, 0.9152], ["Ta", 0.4943, 0.3148, 0.9343], ["O", 0.4954, 0.8426, 0.6943], ["O", 0.7913, 0.9609, 0.7292], ["O", 0.6997, 0.7315, 0.8443], ["Ta", 0.0206, 0.3524, 0.9396], ["Mg", 0.0303, 0.8437, 0.939], ["Mg", 0.6493, 0.9935, 0.6667], ["O", 0.83, 0.6642, 0.6484], ["O", 0.0119, 0.1987, 0.9138], ["Mg", 0.8241, 0.4767, 0.9397], ["O", 0.1701, 0.9943, 0.9115], ["O", 0.3495, 0.4739, 0.8624], ["Mg", 0.3307, 0.8482, 0.6711], ["O", 0.8261, 0.1589, 0.6482], ["O", 0.8939, 0.373, 0.9128], ["O", 0.5093, 0.508, 0.6515], ["O", 0.6837, 0.3237, 0.8036], ["O", 0.9878, 0.4808, 0.9631], ["Mg", 0.457, 0.5954, 0.7726], ["Ta", 0.6731, 0.6626, 0.9323], ["Mg", 0.1725, 0.1458, 0.9362], ["O", 0.5317, 0.3433, 0.6941], ["O", 0.8451, 0.6647, 0.9577], ["O", 0.6386, 0.8001, 0.7766], ["Mg", 0.5142, 0.6756, 0.6724]]}, "structure_after_r2scan": {"lattice_angstrom": [[9.567, 5.524, 0.0], [-9.567, 5.524, 0.0], [0.0, 0.0, 46.099]], "sites_fractional": [["Ga", 0.9984, 0.4969, 0.6074], ["Ga", 0.1657, 0.8329, 0.6096], ["Ga", 0.9987, 0.9989, 0.6103], ["Ga", 0.1661, 0.3333, 0.6085], ["Ga", 0.3299, 0.6654, 0.6089], ["Ga", 0.3352, 0.1675, 0.608], ["Ga", 0.5017, 0.503, 0.6102], ["Ga", 0.6654, 0.8319, 0.61], ["Ga", 0.497, 0.0007, 0.6075], ["Ga", 0.6667, 0.3306, 0.6064], ["Ga", 0.8314, 0.6667, 0.6086], ["Ga", 0.8323, 0.1632, 0.6071], ["N", 0.1646, 0.6648, 0.5949], ["N", 0.3311, 0.0001, 0.5943], ["N", 0.1673, 0.1667, 0.5955], ["N", 0.3339, 0.501, 0.5955], ["N", 0.4958, 0.8321, 0.5952], ["N", 0.5016, 0.3365, 0.5946], ["N", 0.6647, 0.6668, 0.5947], ["N", 0.8323, 0.9972, 0.5948], ["N", 0.6657, 0.1639, 0.5937], ["N", 0.8334, 0.4991, 0.5944], ["N", 0.9997, 0.8335, 0.595], ["N", 0.9992, 0.3301, 0.594], ["Ga", 0.1668, 0.667, 0.5525], ["Ga", 0.3327, 0.9998, 0.5523], ["Ga", 0.1663, 0.1662, 0.5529], ["Ga", 0.3339, 0.5004, 0.5528], ["Ga", 0.4997, 0.833, 0.5528], ["Ga", 0.5001, 0.3344, 0.5524], ["Ga", 0.6663, 0.6668, 0.5528], ["Ga", 0.8333, 0.9989, 0.5527], ["Ga", 0.6666, 0.1661, 0.5518], ["Ga", 0.8337, 0.5006, 0.5522], ["Ga", 0.0001, 0.8337, 0.5529], ["Ga", 0.0001, 0.3328, 0.552], ["N", 0.0, 0.5, 0.5384], ["N", 0.1667, 0.8333, 0.5384], ["N", 0.0, 0.0, 0.5384], ["N", 0.1667, 0.3333, 0.5384], ["N", 0.3333, 0.6667, 0.5384], ["N", 0.3333, 0.1667, 0.5384], ["N", 0.5, 0.5, 0.5384], ["N", 0.6667, 0.8333, 0.5384], ["N", 0.5, 0.0, 0.5384], ["N", 0.6667, 0.3333, 0.5384], ["N", 0.8333, 0.6667, 0.5384], ["N", 0.8333, 0.1667, 0.5384], ["Ga", 0.0, 0.5, 0.496], ["Ga", 0.1667, 0.8333, 0.496], ["Ga", 0.0, 0.0, 0.496], ["Ga", 0.1667, 0.3333, 0.496], ["Ga", 0.3333, 0.6667, 0.496], ["Ga", 0.3333, 0.1667, 0.496], ["Ga", 0.5, 0.5, 0.496], ["Ga", 0.6667, 0.8333, 0.496], ["Ga", 0.5, 0.0, 0.496], ["Ga", 0.6667, 0.3333, 0.496], ["Ga", 0.8333, 0.6667, 0.496], ["Ga", 0.8333, 0.1667, 0.496], ["N", 0.1667, 0.6667, 0.4821], ["N", 0.3333, 1.0, 0.4821], ["N", 0.1667, 0.1667, 0.4821], ["N", 0.3333, 0.5, 0.4821], ["N", 0.5, 0.8333, 0.4821], ["N", 0.5, 0.3333, 0.4821], ["N", 0.6667, 0.6667, 0.4821], ["N", 0.8333, 1.0, 0.4821], ["N", 0.6667, 0.1667, 0.4821], ["N", 0.8333, 0.5, 0.4821], ["N", 0.0, 0.8333, 0.4821], ["N", 1.0, 0.3333, 0.4821], ["Ga", 0.1667, 0.6667, 0.4396], ["Ga", 0.3333, 1.0, 0.4396], ["Ga", 0.1667, 0.1667, 0.4396], ["Ga", 0.3333, 0.5, 0.4396], ["Ga", 0.5, 0.8333, 0.4396], ["Ga", 0.5, 0.3333, 0.4396], ["Ga", 0.6667, 0.6667, 0.4396], ["Ga", 0.8333, 1.0, 0.4396], ["Ga", 0.6667, 0.1667, 0.4396], ["Ga", 0.8333, 0.5, 0.4396], ["Ga", 0.0, 0.8333, 0.4396], ["Ga", 1.0, 0.3333, 0.4396], ["N", 0.0, 0.5, 0.4257], ["N", 0.1667, 0.8333, 0.4257], ["N", 0.0, 0.0, 0.4257], ["N", 0.1667, 0.3333, 0.4257], ["N", 0.3333, 0.6667, 0.4257], ["N", 0.3333, 0.1667, 0.4257], ["N", 0.5, 0.5, 0.4257], ["N", 0.6667, 0.8333, 0.4257], ["N", 0.5, 0.0, 0.4257], ["N", 0.6667, 0.3333, 0.4257], ["N", 0.8333, 0.6667, 0.4257], ["N", 0.8333, 0.1667, 0.4257], ["Ga", 0.0, 0.5, 0.3833], ["Ga", 0.1667, 0.8333, 0.3833], ["Ga", 0.0, 0.0, 0.3833], ["Ga", 0.1667, 0.3333, 0.3833], ["Ga", 0.3333, 0.6667, 0.3833], ["Ga", 0.3333, 0.1667, 0.3833], ["Ga", 0.5, 0.5, 0.3833], ["Ga", 0.6667, 0.8333, 0.3833], ["Ga", 0.5, 0.0, 0.3833], ["Ga", 0.6667, 0.3333, 0.3833], ["Ga", 0.8333, 0.6667, 0.3833], ["Ga", 0.8333, 0.1667, 0.3833], ["N", 0.1667, 0.6667, 0.3694], ["N", 0.3333, 1.0, 0.3694], ["N", 0.1667, 0.1667, 0.3694], ["N", 0.3333, 0.5, 0.3694], ["N", 0.5, 0.8333, 0.3694], ["N", 0.5, 0.3333, 0.3694], ["N", 0.6667, 0.6667, 0.3694], ["N", 0.8333, 1.0, 0.3694], ["N", 0.6667, 0.1667, 0.3694], ["N", 0.8333, 0.5, 0.3694], ["N", 0.0, 0.8333, 0.3694], ["N", 1.0, 0.3333, 0.3694], ["H", 0.3333, 1.0, 0.3473], ["H", 0.1667, 0.1667, 0.3473], ["H", 0.3333, 0.5, 0.3473], ["H", 0.5, 0.8333, 0.3473], ["H", 0.6667, 0.6667, 0.3473], ["H", 0.6667, 0.1667, 0.3473], ["H", 0.8333, 0.5, 0.3473], ["H", 0.0, 0.8333, 0.3473], ["H", 1.0, 0.3333, 0.3473], ["Ga", 0.0007, 0.501, 0.0025], ["Ga", 0.1691, 0.8374, 0.0029], ["Ga", 0.9999, 0.001, 0.9983], ["Ga", 0.1682, 0.3338, 0.0015], ["Ga", 0.3344, 0.6666, 0.0005], ["Ga", 0.3352, 0.1687, 0.0013], ["Ga", 0.5033, 0.5017, 0.0005], ["Ga", 0.671, 0.8331, 0.998], ["Ga", 0.4964, 0.9977, 0.9979], ["Ga", 0.6636, 0.3312, 0.0004], ["Ga", 0.8362, 0.6671, 0.9984], ["Ga", 0.8374, 0.1706, 0.0012], ["N", 0.1692, 0.6682, 0.0146], ["N", 0.3372, 0.0039, 0.0148], ["N", 0.1656, 0.1654, 0.0139], ["N", 0.3366, 0.5018, 0.0139], ["N", 0.504, 0.8337, 0.0124], ["N", 0.501, 0.3361, 0.0148], ["N", 0.6705, 0.6683, 0.0132], ["N", 0.8334, 0.9998, 0.0131], ["N", 0.6651, 0.164, 0.0128], ["N", 0.8317, 0.4999, 0.0138], ["N", 0.9987, 0.8342, 0.0136], ["N", 0.0031, 0.3357, 0.0156], ["Ga", 0.1673, 0.6667, 0.0569], ["Ga", 0.3348, 0.0011, 0.0567], ["Ga", 0.166, 0.1658, 0.0562], ["Ga", 0.334, 0.5003, 0.0564], ["Ga", 0.5014, 0.834, 0.0555], ["Ga", 0.5002, 0.3339, 0.0567], ["Ga", 0.6676, 0.6673, 0.0558], ["Ga", 0.8333, 0.9994, 0.0558], ["Ga", 0.6659, 0.1658, 0.0558], ["Ga", 0.8326, 0.5004, 0.0563], ["Ga", 0.9989, 0.8335, 0.0561], ["Ga", 0.0004, 0.3334, 0.0572], ["N", 0.0, 0.5, 0.0702], ["N", 0.1667, 0.8333, 0.0702], ["N", 0.0, 0.0, 0.0702], ["N", 0.1667, 0.3333, 0.0702], ["N", 0.3333, 0.6667, 0.0702], ["N", 0.3333, 0.1667, 0.0702], ["N", 0.5, 0.5, 0.0702], ["N", 0.6667, 0.8333, 0.0702], ["N", 0.5, 0.0, 0.0702], ["N", 0.6667, 0.3333, 0.0702], ["N", 0.8333, 0.6667, 0.0702], ["N", 0.8333, 0.1667, 0.0702], ["Ga", 0.0, 0.5, 0.1127], ["Ga", 0.1667, 0.8333, 0.1127], ["Ga", 0.0, 0.0, 0.1127], ["Ga", 0.1667, 0.3333, 0.1127], ["Ga", 0.3333, 0.6667, 0.1127], ["Ga", 0.3333, 0.1667, 0.1127], ["Ga", 0.5, 0.5, 0.1127], ["Ga", 0.6667, 0.8333, 0.1127], ["Ga", 0.5, 0.0, 0.1127], ["Ga", 0.6667, 0.3333, 0.1127], ["Ga", 0.8333, 0.6667, 0.1127], ["Ga", 0.8333, 0.1667, 0.1127], ["N", 0.1667, 0.6667, 0.1266], ["N", 0.3333, 1.0, 0.1266], ["N", 0.1667, 0.1667, 0.1266], ["N", 0.3333, 0.5, 0.1266], ["N", 0.5, 0.8333, 0.1266], ["N", 0.5, 0.3333, 0.1266], ["N", 0.6667, 0.6667, 0.1266], ["N", 0.8333, 1.0, 0.1266], ["N", 0.6667, 0.1667, 0.1266], ["N", 0.8333, 0.5, 0.1266], ["N", 0.0, 0.8333, 0.1266], ["N", 1.0, 0.3333, 0.1266], ["Ga", 0.1667, 0.6667, 0.169], ["Ga", 0.3333, 1.0, 0.169], ["Ga", 0.1667, 0.1667, 0.169], ["Ga", 0.3333, 0.5, 0.169], ["Ga", 0.5, 0.8333, 0.169], ["Ga", 0.5, 0.3333, 0.169], ["Ga", 0.6667, 0.6667, 0.169], ["Ga", 0.8333, 1.0, 0.169], ["Ga", 0.6667, 0.1667, 0.169], ["Ga", 0.8333, 0.5, 0.169], ["Ga", 0.0, 0.8333, 0.169], ["Ga", 1.0, 0.3333, 0.169], ["N", 0.0, 0.5, 0.1829], ["N", 0.1667, 0.8333, 0.1829], ["N", 0.0, 0.0, 0.1829], ["N", 0.1667, 0.3333, 0.1829], ["N", 0.3333, 0.6667, 0.1829], ["N", 0.3333, 0.1667, 0.1829], ["N", 0.5, 0.5, 0.1829], ["N", 0.6667, 0.8333, 0.1829], ["N", 0.5, 0.0, 0.1829], ["N", 0.6667, 0.3333, 0.1829], ["N", 0.8333, 0.6667, 0.1829], ["N", 0.8333, 0.1667, 0.1829], ["Ga", 0.0, 0.5, 0.2254], ["Ga", 0.1667, 0.8333, 0.2254], ["Ga", 0.0, 0.0, 0.2254], ["Ga", 0.1667, 0.3333, 0.2254], ["Ga", 0.3333, 0.6667, 0.2254], ["Ga", 0.3333, 0.1667, 0.2254], ["Ga", 0.5, 0.5, 0.2254], ["Ga", 0.6667, 0.8333, 0.2254], ["Ga", 0.5, 0.0, 0.2254], ["Ga", 0.6667, 0.3333, 0.2254], ["Ga", 0.8333, 0.6667, 0.2254], ["Ga", 0.8333, 0.1667, 0.2254], ["N", 0.1667, 0.6667, 0.2392], ["N", 0.3333, 1.0, 0.2392], ["N", 0.1667, 0.1667, 0.2392], ["N", 0.3333, 0.5, 0.2392], ["N", 0.5, 0.8333, 0.2392], ["N", 0.5, 0.3333, 0.2392], ["N", 0.6667, 0.6667, 0.2392], ["N", 0.8333, 1.0, 0.2392], ["N", 0.6667, 0.1667, 0.2392], ["N", 0.8333, 0.5, 0.2392], ["N", 0.0, 0.8333, 0.2392], ["N", 1.0, 0.3333, 0.2392], ["H", 0.3333, 1.0, 0.2614], ["H", 0.1667, 0.1667, 0.2614], ["H", 0.3333, 0.5, 0.2614], ["H", 0.5, 0.8333, 0.2614], ["H", 0.6667, 0.6667, 0.2614], ["H", 0.6667, 0.1667, 0.2614], ["H", 0.8333, 0.5, 0.2614], ["H", 0.0, 0.8333, 0.2614], ["H", 1.0, 0.3333, 0.2614], ["Ta", 0.9391, 0.5843, 0.7244], ["O", 0.7722, 0.5906, 0.7319], ["Ta", 0.8582, 0.2067, 0.8799], ["O", 0.444, 0.2684, 0.8448], ["O", 0.3571, 0.0207, 0.6956], ["O", 0.7981, 0.1417, 0.7773], ["Ta", 0.5541, 0.8266, 0.7308], ["Ta", 0.8324, 0.7164, 0.861], ["O", 0.9224, 0.8774, 0.7629], ["O", 0.9892, 0.9003, 0.8582], ["O", 0.4882, 0.1843, 0.9083], ["O", 0.3832, 0.7119, 0.7509], ["O", 0.9795, 0.6545, 0.8647], ["O", 0.0002, 0.0004, 0.958], ["O", 0.6986, 0.8233, 0.9569], ["Mg", 0.3151, 0.1268, 0.882], ["O", 0.4808, 0.8201, 0.8508], ["O", 0.0243, 0.366, 0.8677], ["Ta", 0.8367, 0.3147, 0.673], ["O", 0.447, 0.5009, 0.8087], ["O", 0.3368, 0.3264, 0.9156], ["Mg", 0.9942, 0.8213, 0.6631], ["O", 0.9931, 0.3166, 0.6914], ["O", 0.3058, 0.6523, 0.6508], ["O", 0.8149, 0.7481, 0.9023], ["O", 0.2323, 0.9681, 0.7523], ["O", 0.0009, 0.8188, 0.706], ["Mg", 0.3403, 0.3374, 0.6707], ["Ta", 0.3332, 0.3581, 0.8322], ["Ta", 0.0829, 0.871, 0.7766], ["O", 0.0265, 0.6926, 0.7601], ["Mg", 0.8187, 0.7867, 0.7227], ["O", 0.4072, 0.4342, 0.749], ["O", 0.3731, 0.1929, 0.6477], ["Ta", 0.0397, 0.0747, 0.8338], ["Mg", 0.682, 0.4944, 0.6653], ["O", 0.874, 0.1884, 0.9621], ["O", 0.0004, 0.9972, 0.6499], ["Mg", 0.1821, 0.0065, 0.7104], ["O", 0.6442, 0.3307, 0.9607], ["O", 0.1206, 0.7149, 0.9147], ["O", 0.6663, 0.169, 0.6905], ["Mg", 0.3444, 0.5085, 0.9368], ["Ta", 0.0252, 0.6367, 0.8234], ["O", 0.3037, 0.9622, 0.8598], ["O", 0.4914, 0.0139, 0.648], ["O", 0.1891, 0.1862, 0.863], ["O", 0.7123, 0.2264, 0.8597], ["O", 0.6406, 0.8325, 0.6487], ["O", 0.8332, 0.473, 0.6892], ["O", 0.0598, 0.1901, 0.7514], ["Mg", 0.179, 0.3384, 0.8866], ["O", 0.4441, 0.9453, 0.8024], ["O", 0.1662, 0.8302, 0.6489], ["O", 0.1724, 0.3394, 0.6489], ["O", 0.5258, 0.6496, 0.9091], ["Ta", 0.6377, 0.3252, 0.84], ["O", 0.5124, 0.5151, 0.9594], ["Mg", 0.8302, 0.3323, 0.7796], ["O", 0.9957, 0.459, 0.6471], ["Ta", 0.29, 0.7951, 0.9392], ["Ta", 0.3465, 0.8509, 0.8363], ["O", 0.46, 0.9663, 0.9586], ["O", 0.7337, 0.0726, 0.909], ["Ta", 0.1632, 0.502, 0.6754], ["O", 0.6537, 0.4841, 0.9184], ["O", 0.1267, 0.0004, 0.8086], ["Mg", 0.8449, 0.0277, 0.9375], ["O", 0.1819, 0.7898, 0.8032], ["Ta", 0.8925, 0.0531, 0.7624], ["O", 0.192, 0.6631, 0.8467], ["O", 0.1751, 0.8452, 0.9635], ["O", 0.1945, 0.1845, 0.6985], ["O", 0.6746, 0.3212, 0.647], ["O", 0.887, 0.9975, 0.8052], ["O", 0.9004, 0.7117, 0.8148], ["O", 0.1158, 0.6089, 0.7003], ["O", 0.9, 0.4266, 0.7434], ["O", 0.3458, 0.1964, 0.9619], ["O", 0.5524, 0.981, 0.7477], ["Mg", 0.6194, 0.9752, 0.7878], ["O", 0.1728, 0.3483, 0.9614], ["Mg", 0.5665, 0.4883, 0.7257], ["Ta", 0.4938, 0.1712, 0.6749], ["O", 0.7209, 0.5064, 0.8532], ["Mg", 0.0814, 0.5524, 0.8861], ["Mg", 0.552, 0.046, 0.9193], ["O", 0.1544, 0.2591, 0.8144], ["Mg", 0.131, 0.8494, 0.8834], ["O", 0.3254, 0.6635, 0.9595], ["Mg", 0.0428, 0.1644, 0.6717], ["Mg", 0.2336, 0.3232, 0.7295], ["Mg", 0.7642, 0.7848, 0.8011], ["Mg", 0.5035, 0.6709, 0.8657], ["O", 0.2951, 0.4772, 0.6958], ["O", 0.8944, 0.0903, 0.857], ["O", 0.3991, 0.8645, 0.9074], ["O", 0.9534, 0.4637, 0.8098], ["Mg", 0.3578, 0.8843, 0.7621], ["O", 0.606, 0.6885, 0.7127], ["O", 0.1772, 0.4827, 0.9149], ["Ta", 0.4906, 0.3148, 0.934], ["O", 0.4882, 0.8396, 0.6937], ["O", 0.7816, 0.9574, 0.7286], ["O", 0.6899, 0.7325, 0.844], ["Ta", 0.0165, 0.3535, 0.9394], ["Mg", 0.0285, 0.8471, 0.9395], ["Mg", 0.6444, 0.9919, 0.6667], ["O", 0.827, 0.6623, 0.6478], ["O", 0.008, 0.2012, 0.9133], ["Mg", 0.82, 0.4778, 0.9395], ["O", 0.1637, 0.9965, 0.9111], ["O", 0.3407, 0.4744, 0.862], ["Mg", 0.3256, 0.8474, 0.6707], ["O", 0.8201, 0.1585, 0.6477], ["O", 0.8898, 0.3741, 0.9126], ["O", 0.5065, 0.5072, 0.6509], ["O", 0.6679, 0.3176, 0.8022], ["O", 0.9849, 0.483, 0.9627], ["Mg", 0.4447, 0.5917, 0.7723], ["Ta", 0.6681, 0.6632, 0.9324], ["Mg", 0.1687, 0.1489, 0.9362], ["O", 0.5258, 0.3422, 0.6937], ["O", 0.841, 0.6653, 0.9573], ["O", 0.6285, 0.7981, 0.776], ["Mg", 0.5085, 0.6728, 0.6722]]}, "definitions": "The barrier for holes is the channel's valence edge less the insulator's, and that for electrons is the insulator's conduction edge less the channel's. By our own rule, the glass's valence edge passes over one filled level for every 20 anions, which in oxides usually puts it 0.2 to 0.7 eV under the highest, and with nitrogen can put it further. Its conduction edge passes over up to as many empty levels that are spread over fewer than ten atoms.", "run_times": ["r²SCAN and HSE06 on the channel's crystal (4 atoms): 11 s on 16 vCPUs (Intel Xeon).", "melt, quench and vibrations of the glass with PET-MAD, 6 runs (117 atoms): 2,294 to 2,632 s each on 4 vCPUs (AMD EPYC).", "r²SCAN relaxation of the glass in the DFT code, 6 runs (117 atoms): 145 to 915 s each on 16 vCPUs (AMD EPYC, Intel Xeon).", "levels of the glass in the DFT code, once with HSE06 and twice with dielectric-dependent PBE0, 6 runs (117 atoms): 263 to 670 s each on 16 vCPUs (AMD EPYC, Intel Xeon).", "melt and quench of the insulator on the channel with PET-MAD, 10 runs (294 atoms): 1,460 to 2,778 s each on 16 vCPUs (AMD EPYC).", "r²SCAN relaxation of the stack in the DFT code, 10 runs (384 atoms): 321 to 833 s each on 16 vCPUs (AMD EPYC, Intel Xeon)."]}